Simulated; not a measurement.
{"formula": "TlS", "space_group": "I4/mcm", "property": "relaxed structure and ground state", "method": {"name": "r²SCAN+rVV10", "program": "dft", "spin_orbit_shift_from": {"band gap": "r²SCAN+rVV10+SOC", "formation energy": "r²SCAN+rVV10+SOC"}, "in_general": "The crystal is relaxed with density functional theory in a plane-wave PAW code, using r²SCAN+rVV10, with spin. That is r²SCAN, a meta-GGA functional, with the nonlocal rVV10 term for dispersion forces. DFT starts from a learned potential's guess (PET-MAD or PET-OMat) where that lies near the starting structure, and from the starting structure too where the guess goes far. A few collinear magnetic orders are tried wherever a moment survives, and the relaxation keeps the starting symmetry unless such an order lowers it. All this is at 0 K, for perfectly ordered crystals, without zero-point energy, spin–orbit coupling or a Hubbard U."}, "structure": {"cell": {"a": 7.761, "c": 6.855}, "sites": [["Tl", "4a", 0, 0, 0.25], ["Tl", "4b", 0, 0.5, 0.25], ["S", "8h", 0.1745, 0.6745, 0]], "relaxed_in": "r²SCAN+rVV10", "starting_structure": "a measured one from the Crystallography Open Database", "before_relaxation": {"space_group": "I4/mcm", "cell": {"a": 7.786, "c": 6.8}, "sites": [["Tl", "4a", 0, 0, 0.25], ["Tl", "4b", 0, 0.5, 0.25], ["S", "8h", 0.179, 0.679, 0]]}}, "values": {"volume_Å3_per_atom": 25.8, "density_g_per_cm3": 7.61, "formation_energy_eV_per_atom": -0.329, "cohesive_energy_eV_per_atom": 3.04, "band_gap_eV": 0.6, "least_direct_gap_eV": 1.18, "formation_energy_with_spin_orbit_eV_per_atom": -0.283, "band_gap_with_spin_orbit_eV": 0.58, "magnetic_order": "none"}, "measured": ["Measured at an unlisted temperature: a = 7.786 Å and c = 6.800 Å (Hahn and Klingler, Zeitschrift für anorganische und allgemeine Chemie 260, 110, 1949; COD 1538054). The relaxed volume is 0.2% larger. In the measured cell, the relaxed fractional coordinates put every atom within 0.05 Å of its measured place."], "notes_on_the_results": {"notes": ["Relaxed TlS: space group I4/mcm, 8 atoms in the primitive cell, 25.80 Å³ per atom, 7.61 g/cm³", "Neighbours: Tl1 has 8 S at 3.34 Å and 2 Tl at 3.43 Å [TlS₈ square antiprism]. Tl2 has 4 S at 2.57 Å [TlS₄ tetrahedron, angles 96 to 116°]. S has 6 Tl (2 at 2.57 and 4 at 3.34 Å, the nearest two 84° apart).", "Formation energy: −0.329 eV per atom, from hcp Tl (space group P6_3/mmc) and orthorhombic S₈ (space group Fddd).", "Magnetism: no moments survive from a start with parallel spins.", "Band gap (r²SCAN+rVV10): 0.60 eV, indirect, from the zone-boundary point k = (1, 0, 0) to a point near k = (0.5, 0.5, 0.26). The least direct gap is 1.18 eV, at a point near k = (1, 0, 0.09). Here k is in the reciprocal axes of the conventional cell.", "Band gap in r²SCAN+rVV10, with spin–orbit coupling: 0.58 eV, against 0.60 eV without it. With it the least direct gap is 0.96 eV.", "In r²SCAN+rVV10 the coupling raises the formation energy by 0.046 eV per atom, to −0.283."]}, "run_times": {"this_calculation": ["r²SCAN+rVV10 single point, 2 runs (8 atoms): 17 s (4×4×4 k-mesh) and 44 s (45 k-points, spin-polarised) on 4 vCPUs (Intel Xeon).", "r²SCAN+rVV10 relaxation, 2 runs (8 atoms): 34 s (5×5×5 k-mesh, 4 steps) and 54 s (45 k-points, 6 steps) on 4 vCPUs (Intel Xeon).", "r²SCAN+rVV10 relaxation (8 atoms, 192 k-points, 2 steps): 6 s on 16 vCPUs (Intel Xeon).", "r²SCAN+rVV10 single point with band energies, 5 runs (8 atoms, 5×5×5 k-mesh): from 15 s (bands at 12 k-points) to 26 s (bands at 67 k-points) on 4 vCPUs (Intel Xeon), summing to 90 s.", "r²SCAN+rVV10+SOC single point with band energies (8 atoms, 4×4×4 k-mesh, bands at 12 k-points): 15 s on 16 vCPUs (AMD EPYC).", "Together these used 22 vCPU-minutes."]}}